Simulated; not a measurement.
{"formula": "Mg2Nb2MoO8", "space_group": "C2/c", "property": "a calculation that gave no result", "of": {"calculation": "magnetocrystalline anisotropy", "settings": {"functional": "r2SCAN", "self-consistent": false}}, "method": {"name": "magnetocrystalline anisotropy, for the crystal as relaxed in r²SCAN+U (U = 2.7 eV on Mo)", "program": "our DFT code"}, "notes": ["The remaining notes are on the crystal's structure and ground state.", "In r²SCAN+U, our DFT code puts Mo₂O₃, of which our lists have no measured sample, 0.2 eV per Mo below a mixture of Mo and MoO₂, with the metal at its fitted energy. VASP, whose U acts on other orbitals, puts it 0.1 eV above. So the energy of a reaction in which trivalent Mo changes its valence is unsure by a few tenths of an eV per Mo, which can bear on the energy above the hull.", "The gap in r²SCAN+U may be too narrow, but a U on Mo or W can also open a gap in a crystal that is really a metal.", "r²SCAN+U can choose the wrong magnetic order, or give one to a crystal that really has none."], "caution": "The crystal's structure or ground state is in some doubt; see the notes after the results.", "structure": {"cell": {"a": 19.217, "b": 5.931, "c": 5.207, "beta": 91.16}, "sites": [["Mg", "8f", 0.2271, 0.1389, 0.2413], ["Nb", "8f", 0.1194, 0.3559, 0.7468], ["Mo", "4e", 0, 0.1373, 0.25], ["O", "8f", 0.0601, 0.1298, 0.5972], ["O", "8f", 0.0693, 0.3748, 0.0856], ["O", "8f", 0.187, 0.3975, 0.4412], ["O", "8f", 0.1922, 0.1497, 0.8779]], "relaxed_in": "r²SCAN+U (U = 2.7 eV on Mo)", "starting_structure": "a calculated one from the Alexandria database"}, "ground_state": {"method": "r²SCAN+U", "program": "our DFT code", "energy_above_hull_meV_per_atom": 86, "magnetic_order": "ferrimagnetic"}, "notes_on_the_results": {"notes": ["The anisotropy is not settled, since second variation couldn't be solved, and self-consistent runs alone aren't made for an order of so low a symmetry. The finest k-mesh has 60 points, with a smearing of 0.05 eV.", "The remaining notes are on the crystal's structure and ground state.", "The lowest calculated mixture of competing phases rests on the fitted energy of Mo, with which that metal's compounds are usually off by 0.1 eV for each of its atoms, and seldom by over 0.3. Alloys and other metal-rich compounds of Mo are left out in r²SCAN+U, and one of them might lower the mixture.", "In its magnetic order, a distortion shifts atoms by up to 0.09 Å, which is averaged out in the structure that is given.", "A U works against bonds between atoms of Mo or W, and favours moments in their place. In this crystal, atoms of Mo or W have moments, and their polyhedra share edges or faces. Not all such neighbours really bond. But if these do, their moments, their couplings and the gap may be false, and a form with shorter bonds may be more stable. An oxide may also seem much more stable than it is: of 36 with such moments, the U lowered the energy above the hull in 28, and by over 100 meV per atom in 11."]}, "run_times": {"this_calculation": ["Our DFT code, r²SCAN single point with force-theorem magnetic anisotropy, stopped by an error (26 atoms, 60 k-points, spin-polarised): 1.8 min on 16 vCPUs (AMD EPYC).", "Our DFT code, r²SCAN single point (26 atoms, 60 k-points, spin-polarised): 81 s on 16 vCPUs (AMD EPYC).", "pymatgen, Ewald sums of magnetic dipoles: 1 s on 4 vCPUs (Intel Xeon).", "Together these used 50 vCPU-minutes."]}}